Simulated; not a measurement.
{"formula": "HoPtSn", "space_group": "P-62m", "property": "Bader charges", "method": {"name": "r²SCAN, with Bader's analysis of the density", "program": "our DFT code", "known_error": "In our tests on ten compounds of lanthanides with 4f in the core, our DFT code's charge on the lanthanide was 0.03 to 0.08 e higher than VASP's, and no other element's differed by more."}, "notes": ["Sites are numbered by element in the order of the structure's list, and are given only where an element's atoms differ by 0.05 e or more.", "A Bader charge is not an oxidation state: in a salt it's usually smaller, and in an alloy it also counts how the atoms share the space.", "Our own script averages the atoms' charges, and gives any maximum of the density on a bond between two like atoms of a non-metal or metalloid to those atoms.", "Electrons between the atoms, as in an electride, count as an atom's unless the density has a maximum there.", "The values leave out spin–orbit coupling.", "The remaining notes are on the crystal's structure and ground state.", "Ho is calculated as trivalent, with its 4f electrons held in the core, so their moment and levels are left out. Its PAW file is pslibrary's, regenerated with an added f projector that was set by agreement with VASP.", "The ground state's values with spin–orbit coupling are our DFT code's without it, plus the changes that VASP finds in r²SCAN, since our DFT code can't add it with our PAW files that hold 4f electrons in the core."], "caution": "The crystal's structure or ground state is in some doubt; see the notes after the results.", "structure": {"cell": {"a": 7.451, "c": 3.988}, "sites": [["Ho", "3f", 0.4052, 0, 0], ["Pt", "1a", 0, 0, 0], ["Pt", "2d", "1/3", "2/3", 0.5], ["Sn", "3g", 0.7407, 0, 0.5]], "relaxed_in": "r²SCAN", "starting_structure": "a measured one from the Crystallography Open Database"}, "values": {"mean_charges_e": {"Ho": 1.66, "Pt": -1.74, "Sn": 0.08}, "charges_of_unlike_sites_e": {"Pt1": -1.58, "Pt2": -1.82}, "mean_basin_volumes_Å3": {"Ho": 15.9, "Pt": 26.2, "Sn": 21.8}}, "ground_state": {"method": "r²SCAN", "program": "our DFT code", "energy_above_hull_meV_per_atom": 0, "magnetic_order_without_4f_moments": "none"}, "notes_on_the_results": {"notes": ["The remaining notes are on the crystal's structure and ground state.", "Learned potentials relaxed some other structures of this formula and put them higher, and DFT didn't calculate them, so one may still be lower."]}, "run_times": {"this_property": ["Our DFT code, r²SCAN single point with Bader charges (9 atoms, 637 k-points): 38 s on 4 vCPUs (AMD EPYC)."]}}